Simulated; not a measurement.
{"formula": "Ba3(AsO4)2", "space_group": "R-3m", "property": "doping limits", "method": {"name": "r²SCAN supercells of the charged native defects, at one k-point, corrected for their size, and set against HSE06's band edges", "program": "VASP 6.6.1, with our DFT code for the band edges and the permittivity, and pydefect 0.10.1 for the correction", "known_error": "Where two crystals' limits differed by 0.75 eV or more, the one with the lower value had reached the higher measured carrier density in 26 of 26 p-type pairs, mostly against three oxides, and 36 of 47 n-type ones, and in wide gaps the limits can be too hopeful by 0.7 eV or more."}, "notes": ["The limits are from vacancies of Ba, As and O; the vacancy of a whole AsO₄ ion; interstitial Ba, As and O; the antisites O on Ba, O on As, Ba on O, As on O and As on Ba. Net charges are in brackets, with any spin. With its electrons paired, each is taken at its usual charges, or, if it has none, at growing charges of both signs, up to one that is too great for it, and beyond 4 only as far as its ions' full charges lead. Unpaired electrons are tried where one of those states has a level for them. A listed state needn't be the defect's stable one anywhere in the gap, and at a high charge may include carriers that the host traps beside it. No molecular ion was calculated as an interstitial. The supercell has 52 atoms, and its images lie 9.7 Å apart. There, at one mean-value k-point, away from Γ, VASP relaxed 106 defect structures with PBEsol, and then, with r²SCAN, each defect's best at each charge that it held. A relaxation stops, often at its first step in the second functional, once it is predicted to gain under 4 meV more in the first or 8 meV in the second, and that gain is counted. One that runs out of steps may have up to 50 meV left. The size correction (after Kumagai and Oba) uses a static permittivity of 10 to 23 by axis.", "A limit is the Fermi level at which the first of these native defects costs nothing, and says nothing of whether a dopant dissolves or is shallow.", "The remaining notes are on the crystal's structure and ground state.", "The gap in r²SCAN is typically 20 to 30% too narrow, by our tests."], "caution": "Some of these results are doubtful; see the notes after them.", "structure": {"cell": {"a": 5.783, "c": 21.291}, "sites": [["Ba", "3a", 0, 0, 0], ["Ba", "6c", 0, 0, 0.2061], ["As", "6c", 0, 0, 0.4071], ["O", "6c", 0, 0, 0.3279], ["O", "18h", 0.1595, 0.8405, 0.5659]], "relaxed_in": "r²SCAN", "starting_structure": "a measured one from the Crystallography Open Database"}, "values": {"host_band_gap_eV": 6.28, "p_type_limit_above_valence_band_eV": 1.38, "n_type_limit_below_conduction_band_eV": 1.45, "growth_for_these_limits": "the best for each doping"}, "ground_state": {"method": "r²SCAN", "program": "our DFT code", "energy_above_hull_meV_per_atom": 0, "magnetic_order": "none"}, "notes_on_the_results": {"notes": ["Aligned by the mean electrostatic potential, HSE06's valence-band top lies 0.82 eV below r²SCAN's, and its conduction-band bottom 0.34 eV above r²SCAN's, whose gap is 5.12 eV with the supercell's settings. The chemical potentials are bounded by the crystal's competing phases, calculated in our DFT code with r²SCAN at 0 K, and by O₂ at 1000 K and 1 bar, with free energies from CODATA and the NIST-JANAF tables. Any lower form of its own formula is ignored.", "p-type limit: 1.38 eV, counted from the valence-band top into the gap. With the Fermi level there, the O vacancy (2+) and the AsO₄ vacancy (3+) cost nothing. This is in the growth that favours p-type doping most, with chemical potentials, counted from the elements at 0 K, of −6.31 eV for Ba, −2.55 eV for As and −1.10 eV for O, in equilibrium with O₂ gas at 1000 K and 1 bar.", "In that growth, with the Fermi level at the valence-band top, the formation energies, in the order in which the donors would pin it, are −2.75 eV for the O vacancy (2+), −4.13 eV for the AsO₄ vacancy (3+), −3.77 eV for interstitial As (5+), −2.92 eV for Ba on O (4+), −2.58 eV for interstitial As (4+, spin 1/2), −0.92 eV for interstitial As (3+), −0.16 eV for As on Ba (+), 0.34 eV for As on O (3+), 0.69 eV for Ba on O (3+, spin 1/2), 0.97 eV for As on Ba (3+), 1.81 eV for interstitial As (2+, spin 1/2), 1.83 eV for As on Ba (2+, spin 1/2), 1.91 eV for interstitial Ba (2+), 2.28 eV for As on O (2+, spin 1/2), 4.43 eV for As on O (+), 6.43 eV for interstitial Ba (+, spin 1/2), 6.73 eV for O on Ba (+, spin 3/2) and 7.58 eV for O on As (+). Where a defect costs more at a greater charge, by these energies it never takes that charge with the Fermi level in the gap. For O on Ba (4+), Ba on O (2+), a lower form of Ba on O (4+), As on O (5+) and As on O (7+) there is only a rough estimate from PBEsol, by which each would pin the Fermi level later. Around the O vacancy (2+), one O atom nearby moves 1.0 Å towards the site, and then has 2 As at 1.82 to 1.89 Å, while 2 other O atoms move 0.5 to 0.7 Å.", "n-type limit: 1.45 eV, counted from the conduction-band bottom into the gap. With the Fermi level there, the Ba vacancy (2−) costs nothing. This is in the growth that favours n-type doping most, with chemical potentials, counted from the elements at 0 K, of −2.61 eV for Ba, −0.85 eV for As and −2.91 eV for O, in equilibrium with solid BaO from the Materials Project and solid Ba₃As₂O₆ (structure by analogy). The limit depends on how stable solid Ba₃As₂O₆ really is, for which only a predicted structure was used.", "In that growth, with the Fermi level at the conduction-band bottom, the formation energies, in the order in which the acceptors would pin it, are −2.91 eV for the Ba vacancy (2−), −2.07 eV for interstitial O (2−), −3.21 eV for O on Ba (4−), −3.45 eV for the As vacancy (5−), −1.37 eV for As on O (3−), −1.35 eV for the As vacancy (4−, spin 1/2), −1.60 eV for O on As (5−), −0.06 eV for O on Ba (3−, spin 1/2), 0.34 eV for O on As (4−, spin 1/2), 1.18 eV for As on O (2−, spin 1/2), 1.97 eV for O on Ba (2−), 1.01 eV for As on O (−), 1.12 eV for interstitial O (−, spin 1/2), 3.79 eV for O on As (3−), 2.87 eV for Ba on O (2−), 5.89 eV for O on As (2−, spin 1/2), 5.82 eV for Ba on O (−, spin 1/2), 6.35 eV for O on Ba (−, spin 1/2) and 9.12 eV for O on As (−). Where a defect costs more at a greater charge, by these energies it never takes that charge with the Fermi level in the gap. For O on As (7−) and Ba on O (4−) there is only a rough estimate from PBEsol, by which each would pin the Fermi level later. Around the Ba vacancy (2−), its 10 nearest O (at first 2.59 to 2.95 Å away) move about 0.15 Å outwards.", "HSE06 often falls short in a gap this wide. DD-RSH-CAM, a hybrid whose exact exchange follows the crystal's screening in r²SCAN, puts the band edges 8.3 eV apart, by our DFT code and without spin–orbit coupling. In oxides that is often 0.5 eV or more too wide. With its edges in place of HSE06's, the same defects would give a p-type limit of 2.74 eV and an n-type limit of 2.13 eV. In our tests on four oxides and nitrides, published n-type limits lay within about 0.2 eV of DD-RSH-CAM's, and three p-type ones between the two hybrids'.", "The O vacancy (+), O on Ba (2+), O on As (3+), O on As (2+) and Ba on O (5+) are left out, since each doesn't hold that charge here, and takes electrons from the valence band or from distant atoms. Whether a defect holds a charge was tested only in PBEsol or r²SCAN, so a state that is left out might be held with the Fermi level between r²SCAN's band edge and HSE06's. A hole or an electron in a wide orbital that is made of a band's own states is taken to move with that band's edge from r²SCAN to HSE06. The formation energies above include that change, which is 0.82 eV for O on Ba (+, spin 3/2)."]}, "run_times": {"this_property": ["Our DFT code, r²SCAN single point (13 atoms, 4×4×4 k-mesh): 7 s on 4 vCPUs (AMD EPYC).", "Our DFT code, HSE06 single point with band energies (13 atoms, 25 k-points, bands at 1 k-point): 20 s on 16 vCPUs (AMD EPYC).", "Our DFT code, r²SCAN single point with band energies (13 atoms, 108 k-points, bands at 4 k-points): 11 s on 4 vCPUs (AMD EPYC).", "Our DFT code, r²SCAN DFPT Γ-point phonons, permittivity and Born charges with their ground state (13 atoms, 4×4×4 k-mesh, further k-points of its own for the field's response): 24 s on 16 vCPUs (AMD EPYC).", "pydefect, finite-size charge corrections, 145 runs: 1 to 5 s each on 4 vCPUs, summing to 6.2 min.", "Our DFT code, r²SCAN DFPT permittivity and Born charges with their ground state (13 atoms, 4×4×4 k-mesh, further k-points of its own for the field's response): 12 s on 16 vCPUs (AMD EPYC).", "Our DFT code, RPA@r²SCAN dielectric matrix at one q-point with its ground state (13 atoms, 4 k-points, 858 empty bands, 150 eV screening cutoff): 13 s on 16 vCPUs (AMD EPYC).", "Our DFT code, DD-RSH-CAM single point (13 atoms, 25 k-points): 21 s on 16 vCPUs (AMD EPYC).", "Our DFT code, DD-RSH-CAM's screened stand-in single point with band energies (13 atoms, 25 k-points, bands at 1 k-point): 29 s on 16 vCPUs (AMD EPYC).", "Its runs, timed or not, include those on the perfect crystal, and any on an element, but not those behind its hull of competing phases."]}}